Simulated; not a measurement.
{"formula": "TaW4Mo5", "space_group": "P4/mmm", "property": "electric field gradients and quadrupole couplings", "method": {"name": "r²SCAN", "program": "dft", "known_error": "In our tests on 74 crystals, 83 quadrupole couplings of various elements lay typically 10% from the measured ones, and within 25% four times in five, though small ones can be far off."}, "notes": ["Spin–orbit coupling is left out, which can move the gradients at and beside Ta and W. In our tests it moved some heavy elements' by next to nothing, and Bi's in Bi₂Se₃ by over half."], "caution": "Some of these results are doubtful; see the notes after them.", "structure": {"cell": {"a": 3.169, "c": 15.877}, "sites": [["Ta", "1a", 0, 0, 0], ["W", "2g", 0, 0, 0.2013], ["W", "2g", 0, 0, 0.4005], ["Mo", "1d", 0.5, 0.5, 0.5], ["Mo", "2h", 0.5, 0.5, 0.1037], ["Mo", "2h", 0.5, 0.5, 0.3018]], "relaxed_in": "r²SCAN", "starting_structure": "a calculated one from the Alexandria database"}, "values": {"sites": null}, "ground_state": {"method": "r²SCAN", "program": "dft", "energy_above_hull_meV_per_atom": 4, "magnetic_order": "none"}, "notes_on_the_results": {"notes": ["The gradients are for atoms at rest. Vzz is the tensor's principal value of largest size, in 10²¹ V/m², and η its asymmetry. C_Q is the size of eQVzz/h, for ⁹⁵Mo, which has spin 5/2 and Q = −22 mb (Stone, IAEA, INDC(NDS)-0833, 2021). A site's number counts its element's sites in the structure's order. None is given as a value, since a gradient at Mo didn't settle.", "The gradient at Mo1 didn't settle, since its Vzz of about −0.38 changes by 0.10 on a coarser mesh of k-points.", "At Mo2, Vzz = +1.24 along c and η = 0, so ⁹⁵Mo has C_Q = 0.658 MHz and its highest NQR line at 0.197 MHz. A coarser mesh of k-points changes it by 9%.", "At Mo3, Vzz = −0.75 along c and η = 0, so ⁹⁵Mo has C_Q = 0.401 MHz and its highest NQR line at 0.120 MHz.", "By Löwdin's projections, Mo2's d orbitals hold 5.37 electrons, and dxy + dx²−y² − (dxz + dyz)/2 − dz² is 0.00, with z along the axis of Vzz; Mo3's d orbitals hold 5.31 electrons, and dxy + dx²−y² − (dxz + dyz)/2 − dz² is 0.00, with z along the axis of Vzz. These counts move charge from anions to cations, so they compare only between sites with like neighbours, and to about 0.03 electron. A positive imbalance makes Vzz more positive, but uneven p orbitals, which aren't counted, often outweigh it.", "Vzz at other sites: Ta +3.73, W1 −2.43, W2 under 0.005 in size. Vzz at W2 is unsure, since it changes much with the k-points.", "At another element's site that isn't called unsure, a coarser mesh of k-points may change the gradient by up to a quarter, or by 0.04 × 10²¹ V/m² where it is small."]}, "run_times": {"this_property": ["r²SCAN single point with electric field gradients (10 atoms, 2,592 k-points): 17 s on 16 vCPUs (AMD EPYC).", "r²SCAN single point with electric field gradients (10 atoms, 1,176 k-points): 32 s on 4 vCPUs (AMD EPYC).", "r²SCAN single point (10 atoms, 576 k-points): 23 s on 4 vCPUs (AMD EPYC).", "Together these used 8.2 vCPU-minutes."]}}